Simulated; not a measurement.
{"formula": "MgCr2Se4", "space_group": "Fd-3m", "property": "refractive index and optical absorption", "method": {"name": "r²SCAN by independent particles, moved to HSE06's gap, without excitons, local fields, phonons or spin–orbit coupling", "program": "dft", "known_error": "We have no test on magnets, and in our tests on 54 other crystals with direct gaps over 1.2 eV, it missed the refractive index measured below the gap by 3% on average."}, "notes": ["In a magnet one shift for all transitions is crude, and those within an ion's own shell, which colour many such crystals, are missing.", "HSE06 can open a false gap in a magnetic chalcogenide, pnictide or intermetallic compound of V, Cr, Fe, Co or Ni that is really a metal, or make a real gap far too wide: in one of our tests three times the measured one.", "The onsets share the error of HSE06's gap. In our tests on 44 magnetic insulators of 3d metals, HSE06 missed the measured gap, mostly an edge of absorption, by 0.7 eV on average, and was usually too wide.", "Coordinates of k are in the reciprocal axes of the conventional cell.", "The remaining notes are on the crystal's structure and ground state.", "r²SCAN can choose the wrong magnetic order, or give one to a crystal that really has none."], "caution": "Some of these results are doubtful; see the notes after them.", "values": {"refractive_index_at_long_wavelengths": 2.8, "electronic_permittivity": 7.84, "refractive_index_at_589_nm": 3.34, "abbe_number": null, "onset_of_direct_absorption_at_1_per_μm_eV": 2.17, "onset_above_band_gap_eV": 0.61, "onset_of_direct_absorption_at_10_per_μm_eV": 2.44, "direct_absorption_at_589_nm_per_μm": 0, "efficiency_of_an_ideal_solar_cell_0.5_μm_thick_by_direct_absorption_percent": 12.8}, "structure": {"origin_choice": 2, "cell": {"a": 10.717}, "sites": [["Mg", "8a", 0.125, 0.125, 0.125], ["Cr", "16d", 0.5, 0.5, 0.5], ["Se", "32e", 0.2623, 0.2623, 0.2623]], "relaxed_in": "r²SCAN", "starting_structure": "a calculated one from the Materials Project"}, "ground_state": {"method": "r²SCAN", "program": "dft", "energy_above_hull_meV_per_atom": 0, "magnetic_order": "ferromagnetic"}, "notes_on_the_results": {"notes": ["Every transition is moved up by 0.68 eV, which makes the least direct gap 2.11 eV, as in HSE06. The band gap in HSE06 is 1.56 eV, and without phonons nothing is absorbed between the two.", "The transition across r²SCAN's least direct gap, at a point near k = (0.8, 0, 0), is weak: its Kane energy 2|p|²/m is 0.03 eV, as a mean over polarisations. That is summed over the 2 transitions within about 0.03 eV of the lowest. The first transition at that point whose mean Kane energy is 1 eV or more lies 0.13 eV higher.", "Up to 9 eV, the mean ε₂, smoothed, has peaks of 8.9 at 3.3 eV, 7.5 at 4.0 eV and 9.1 at 4.8 eV.", "The index rises by 0.5642 from 656 to 486 nm, for an Abbe number of 4.2, which doesn't count, since the crystal absorbs at or near those wavelengths.", "Sunlight (AM1.5G) offers 26.9 mA/cm² above the band gap of 1.56 eV, of which a film 500 nm thick on a mirror, with no reflection at its front, absorbs 11.3 by direct transitions. With only the radiative loss of a perfect absorber with that gap, a film's efficiency would be 12.8%. With so indirect a gap a real film also absorbs with a phonon's help, as silicon does, and could be far more efficient.", "The remaining notes are on the crystal's structure and ground state.", "Without a U, the gap in r²SCAN of a compound with moments on an open d shell can be several times too narrow."]}, "run_times": {"this_property": ["HSE06 single point with band energies (14 atoms, 3×3×3 k-mesh, bands at 5 k-points, spin-polarised): 66 s on 16 vCPUs (Intel Xeon).", "PBEsol+U single point, 6 runs (14 atoms, 2×2×2 k-mesh, spin-polarised): 5 to 24 s each on 4 vCPUs, summing to 59 s.", "PBEsol+U search for the lowest filling of the orbitals (14 atoms, 2×2×2 k-mesh, spin-polarised, light settings): 3 s on 4 vCPUs (AMD EPYC 9R45).", "HSE06 single point with band energies (14 atoms, 3×3×3 k-mesh, bands at 5 k-points, spin-polarised): 3.9 min on 16 vCPUs (AMD EPYC).", "r²SCAN single point with independent-particle optics, 2 runs (14 atoms, 128 k-points, spin-polarised): 56 s (1 k-point for the optics, 41 empty bands) and 11 min (78 empty bands) on 4 vCPUs (AMD EPYC).", "Together these used 2.2 vCPU-hours."]}}